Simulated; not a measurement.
{"formula": "SrCa3Cu2O6", "space_group": "Cm", "property": "relaxed structure and formation energy", "method": {"name": "r²SCAN", "program": "dft", "known_error": "On oxides and halides in our tests, it missed measured formation enthalpies by 0.07 eV per atom and volumes by 1% on average. Its competing phases and elements may have used one too. Put on one zero, their energies agreed within 0.13 meV per atom in nine of ten, but about one magnetic run in fifty ended in another state."}, "notes": ["A learned potential took the relaxation's first steps, and DFT finished it. No distortion of lower symmetry was looked for, except any that an order of spins or orbitals brings, so the crystal may be unstable against one.", "The hull is built from a list of measured and predicted phases of these elements, in the same method. Most of those were relaxed by a learned potential and then loosely by DFT, which in a few left the potential's cell as it was.", "In our tests the cohesive energies of 22 transition metals missed by 0.4 eV per atom on average, and a compound carries its elements' errors in proportion.", "A label such as Ca1 counts that element's sites, in the structure's order.", "The formation energy is relative to fcc Sr (ferromagnetic in r²SCAN, unlike the real metal; the moments lower that metal by about 8 meV per Sr atom), fcc Ca, fcc Cu and O₂ molecules.", "Our list of phases has no other structure of this formula, so none was compared.", "The relaxed crystal is itself among the listed phases, one from the Materials Project.", "Its gap is called direct or indirect in the zone of the magnetic cell, which is twice as large as the crystal's primitive cell and folds its bands.", "r²SCAN can choose the wrong magnetic order, or give one to a crystal that really has none."], "caution": "Some of these results are doubtful; see the notes after them.", "values": {"formation_energy_eV_per_atom": -2.382, "energy_above_hull_meV_per_atom": 11, "cohesive_energy_eV_per_atom": 5.12, "band_gap_eV": 1.06, "gap_is_direct": false, "least_direct_gap_eV": 1.13, "density_g_per_cm3": 4.61, "volume_Å3_per_atom": 12.93, "magnetic_order": "antiferromagnetic", "kind_of_order_is_decided_in_this_method": true, "net_moment_μB_per_formula_unit": 0.0, "dimensions_of_bonding": 3, "is_polar": true, "nearest_neighbours_Å": {"Cu–O": 1.91, "Ca–O": 2.34, "Sr–O": 2.4}, "neighbours": {"Sr": "7 O (1 at 2.40, 2 at 2.53 and 4 at 2.58 Å)", "Ca1 and Ca3": "7 O at 2.34 to 2.54 Å", "Ca2": "7 O at 2.36 to 2.53 Å", "Cu1 and Cu2": "4 O at 1.91 to 1.97 Å [CuO₄ square]", "O1 and O2": "2 Cu at 1.91 Å (178° apart), 3 Ca at 2.39 to 2.49 Å and 1 Sr at 2.53 Å", "O3 and O4": "1 Cu at 1.96 to 1.97 Å, 3 Ca at 2.34 to 2.48 Å and 2 Sr at 2.58 Å", "O5": "1 Cu at 1.92 Å, 1 Sr at 2.40 Å and 4 Ca (2 at 2.53 and 2 at 2.54 Å)", "O6": "1 Cu at 1.95 Å and 5 Ca (1 at 2.34 and 4 at 2.52 Å)"}, "shortest_distances_of_other_pairs_Å": {"Ca–Cu": 3.07, "Sr–Cu": 3.14, "Cu–Cu": 3.19, "Ca–Ca": 3.29, "Sr–Ca": 3.32, "Sr–Sr": 3.81}, "lowest_mixture_of_other_formulas": [{"formula": "Ca2CuO3", "space_group": "Immm", "share_of_atoms": 0.75, "formation_energy_eV_per_atom": -2.418, "structure_is_from": "the Materials Project"}, {"formula": "Sr2CuO3", "space_group": "Immm", "share_of_atoms": 0.25, "formation_energy_eV_per_atom": -2.317, "structure_is_from": "the Materials Project"}], "energy_above_that_mixture_meV_per_atom": 11}, "structure": {"cell": {"a": 12.707, "b": 3.81, "c": 6.638, "beta": 105.09}, "sites": [["Sr", "2a", 0, 0, 0], ["Ca", "2a", -0.0013, 0, 0.4995], ["Ca", "2a", 0.2966, 0, 0.1508], ["Ca", "2a", 0.2977, 0, 0.6468], ["Cu", "2a", 0.6478, 0, 0.8145], ["Cu", "2a", 0.6495, 0, 0.334], ["O", "2a", 0.1521, 0, 0.3342], ["O", "2a", 0.151, 0, 0.816], ["O", "2a", 0.4887, 0, 0.2563], ["O", "2a", 0.4881, 0, 0.7321], ["O", "2a", 0.8043, 0, 0.9033], ["O", "2a", 0.8082, 0, 0.4039]], "relaxed_in": "r²SCAN", "before_relaxation": {"source": "a calculated one from the Materials Project", "space_group": "Cm", "cell": {"a": 12.76, "b": 3.867, "c": 6.705, "beta": 105.23}, "sites": [["Sr", "2a", 0, 0, 0], ["Ca", "2a", 0.0003, 0, 0.5001], ["Ca", "2a", 0.2972, 0, 0.1511], ["Ca", "2a", 0.2969, 0, 0.646], ["Cu", "2a", 0.6482, 0, 0.8202], ["Cu", "2a", 0.6499, 0, 0.3287], ["O", "2a", 0.1525, 0, 0.3323], ["O", "2a", 0.1522, 0, 0.8198], ["O", "2a", 0.4884, 0, 0.254], ["O", "2a", 0.4886, 0, 0.7344], ["O", "2a", 0.8043, 0, 0.9027], ["O", "2a", 0.8095, 0, 0.4042]]}}, "notes_on_the_results": {"notes": ["Through its 7 O, Sr shares faces with 2 Ca, edges with 2 Sr, 5 Ca and 4 Cu, and corners with 6 Ca and 1 Cu. Through its 7 O, Ca1 shares faces with 2 Sr, edges with 7 Ca and 4 Cu, and corners with 4 Sr, 2 Ca and 1 Cu. Through its 7 O, Ca2 shares faces with 2 Ca, edges with 3 Sr, 4 Ca and 4 Cu, and corners with 6 Ca and 1 Cu. Through its 7 O, Ca3 shares faces with 2 Ca, edges with 2 Sr, 5 Ca and 4 Cu, and corners with 2 Sr, 4 Ca and 1 Cu. Through its 4 O, Cu1 shares edges with 2 Sr and 6 Ca, and corners with 1 Sr, 1 Ca and 2 Cu (Cu–O–Cu 178°). Through its 4 O, Cu2 shares edges with 2 Sr and 6 Ca, and corners with 2 Ca and 2 Cu (Cu–O–Cu 178°).", "Without a U, the gap in r²SCAN of a compound with moments on an open d shell can be several times too narrow."]}, "run_times": {"relaxation_and_ground_state": ["The learned potential PET-MAD, first guess at the structure, which DFT may not use (12 atoms): 13 s on 4 vCPUs (AMD EPYC).", "r²SCAN single point, 7 runs (12 atoms): from 18 s (160 k-points, light settings) to 43 s (128 k-points, spin-polarised, light settings) on 4 vCPUs (AMD EPYC), summing to 3.2 min.", "r²SCAN single point, 11 runs: from 12 s (24 atoms, 64 k-points, spin-polarised, light settings) to 60 s (24 atoms, 140 k-points, spin-polarised) on 16 vCPUs (AMD EPYC), summing to 3.9 min.", "r²SCAN relaxation, 6 runs (spin-polarised): from 27 s (24 atoms, 36 k-points, 6 steps) to 36 s (12 atoms, 240 k-points, 5 steps) on 16 vCPUs (AMD EPYC), summing to 3.3 min.", "r²SCAN single point, 3 runs (spin-polarised): from 2.2 min (48 atoms, 40 k-points, light settings) to 3.1 min (24 atoms, 140 k-points) on 16 vCPUs (AMD EPYC), summing to 8.3 min.", "r²SCAN relaxation (24 atoms, 36 k-points, spin-polarised, 7 steps): 3.4 min on 16 vCPUs (AMD EPYC).", "r²SCAN single point with band energies, 3 runs (24 atoms, 140 k-points, spin-polarised): from 58 s (bands at 30 k-points) to 89 s (bands at 96 k-points) on 16 vCPUs (AMD EPYC), summing to 3.8 min.", "Together these used 6.3 vCPU-hours."]}}